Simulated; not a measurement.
{"material": "amorphous SiO₂/largely crystalline HfO₂ with an oxide layer of 75% Ti and 25% Pm", "family": "dipole layers between amorphous silica and largely crystalline hafnia", "design": {"dopant": "Ti", "codopant": "Pm", "share": 25}, "added_cations_1e14_per_cm2": {"Pm": 1.81, "Ti": 5.44}, "method": "Learned potentials made this structure. NEP89 quenched the two films, and PET-MAD relaxed them, and then, with every mass set to 25 u, melted the middle of the stack at 5000 K, held it at 3200 K for 4.5 ps, cooled it to 1400 K in 9 ps and then to 100 K, and relaxed it. r²SCAN in our DFT code at 500 eV (PAW, Γ point, dipole correction) then relaxed it for up to 12 steps, towards 0.12 eV/Å. Atoms tagged 0 stayed where the potentials put them, and those tagged 2 moved as one body. The undoped stacks' and crystalline oxides' values were calculated beforehand in our DFT code, with the same PAW files. A threshold shift is the vacuum step of a blank, which is the same stack with a layer of HfO₂, less this stack's. The learned potential is poor for open 4f shells, so it melted La in place of Pm, and only the DFT relaxation tells the two apart. There Pm is trivalent, with its 4f electrons held in the core, so their levels are left out of the gap.", "check_against_measurements": "This method missed its check: for six elements, differences between mean shifts were 0.32 V off, where 0.25 was allowed and predicting no change gives 0.44. That supports a large change's direction, and not its size. The other quantities are unchecked. No measured shift was compared for Pm. Measured with Ti alone, in other stacks: about +0.25 V for 1 nm of its oxide (Maeng et al., Applied Physics Letters 96, 082905, 2010).", "limits": "There is no silicon channel, gate metal or fixed charge, and the layer was put at the interface by hand. The potentials have no explicit long-range electrostatics. PET-MAD's energies favour large dipoles more than r²SCAN's do, so it probably exaggerates differences between layers. The slab's free faces can set its gap. The melt's height is fixed by an assumed volume for each oxide, which the added thickness mostly repeats.", "note": "This is one small glass. Its step scatters from glass to glass by 0.6 to 1.2 V, depending on the layer, so only the mean of many is a prediction. A state's shares are as our DFT code divides it among the atoms, and another division would give other shares.", "caution": "Some of these results are doubtful; see the notes after them.", "zero_of_the_shifts": "The blank only adds HfO₂ to HfO₂, which should shift nothing, yet its vacuum step lies 0.26 ± 0.05 V from that of the stack with no layer, for an unknown cause. So the zero of these shifts is unsure by about that much, and those from the blank were mostly more negative than the measured ones. This layer's mean shift is negative from the blank and positive from the stack with no layer, so the calculation doesn't show which way it moves a threshold.", "threshold_shift_of_all_cells_V": {"mean": -0.133, "standard_error": 0.073, "cells": 127, "mean_from_the_stack_with_no_layer": 0.135}, "r2SCAN": {"vacuum_step_hafnia_less_silica_eV": -1.677, "slab_gap_eV": 3.57, "highest_filled_state_shares": {"O": 0.94, "Si": 0.01, "Hf": 0.01, "Ti": 0.03, "Pm": 0.0}, "lowest_empty_state_shares": {"O": 0.19, "Si": 0.0, "Hf": 0.02, "Ti": 0.79, "Pm": 0.0}, "threshold_shift_V": 0.447, "largest_force_left_eV_per_angstrom": 0.095, "dopants": {"Pm": {"effective_coordination_number": 4.58, "oxygen_bond_angstrom": 2.339, "share_of_its_oxygens_on_Si": 0.11, "share_of_its_oxygens_on_Hf": 0.44}, "Ti": {"effective_coordination_number": 4.08, "oxygen_bond_angstrom": 1.853, "share_of_its_oxygens_on_Si": 0.1, "share_of_its_oxygens_on_Hf": 0.5}}, "Si_O_Si_bridges": 47, "oxygens_on_one_Si": 2, "O_O_bonds": 0}, "structure_from_the_learned_potentials": {"cell_angstrom": [10.5, 10.5, 29.0], "elements": "O Si O O Si Si O O O O O Si O Si O Si O O Si O O O O Si Si O Si O Si O Si O O O Si Si O O Si O O O Si O Si O Si Si Si O O O Si Si O O O Si O O O O O O O Si O O O O O O O O O Hf Hf O O O O O O O O Hf O O O O O O O Hf O O O O O O Hf Hf O O O O Hf O Hf Hf O O O Hf Hf O O O O Hf O O O Hf O Hf O O O Hf Hf Hf O Hf O Hf O Hf Hf Hf Hf O O Hf O Ti Ti O O Ti O Ti O O Pm O O Pm O O O O Ti O O O Ti", "tags": "10000011001001100010110110111100101010111001000100110000111000100000101021221112222212211222121221111221111112211112122111212222222222111122111111111111111111111111111", "positions_angstrom": [[8.596, 9.243, 9.545], [5.124, 1.172, 6.182], [5.323, 3.706, 8.52], [8.865, 1.651, 5.884], [7.66, 2.62, 6.403], [10.136, 1.412, 6.854], [7.996, 1.631, 12.405], [3.765, 0.294, 10.479], [8.237, 4.099, 6.151], [4.528, 6.225, 8.526], [8.158, 7.66, 11.497], [8.641, 9.618, 8.011], [7.549, 8.554, 5.16], [3.561, 0.735, 12.05], [3.001, 2.282, 11.893], [0.167, 6.698, 8.546], [8.772, 8.165, 7.309], [3.753, 8.69, 8.986], [2.854, 9.988, 9.394], [9.89, 0.076, 7.733], [9.684, 3.968, 10.324], [4.76, 0.59, 13.073], [0.75, 8.021, 7.749], [9.743, 7.259, 11.538], [0.933, 9.829, 11.74], [2.434, 0.303, 8.045], [7.416, 8.696, 10.505], [4.73, 6.162, 15.698], [2.266, 3.261, 10.803], [3.241, 4.081, 9.805], [5.025, 7.752, 8.57], [9.002, 6.321, 5.341], [6.325, 1.873, 10.246], [10.246, 2.674, 7.883], [9.553, 1.622, 12.946], [6.013, 2.256, 8.716], [10.472, 0.6, 12.052], [3.163, 4.462, 7.122], [10.09, 2.59, 9.531], [1.459, 4.409, 11.618], [7.056, 10.111, 11.213], [3.552, 1.296, 5.801], [1.809, 5.321, 6.82], [2.325, 10.145, 12.609], [9.44, 5.14, 6.369], [1.423, 5.681, 8.373], [2.34, 0.419, 6.435], [10.351, 4.367, 11.784], [8.935, 7.883, 5.701], [7.305, 10.165, 7.287], [1.462, 9.666, 10.208], [10.03, 3.169, 12.832], [4.047, 4.688, 8.514], [1.264, 8.144, 6.2], [5.156, 1.198, 7.819], [0.493, 4.634, 6.1], [6.197, 8.002, 9.697], [7.61, 1.14, 10.919], [8.953, 1.48, 10.004], [9.471, 5.82, 7.847], [0.996, 1.225, 6.03], [10.416, 8.448, 5.296], [9.85, 5.823, 12.288], [2.024, 6.709, 5.954], [6.22, 2.295, 5.691], [6.49, 9.203, 6.239], [7.465, 2.416, 8.007], [5.609, 8.139, 7.094], [10.314, 7.031, 10.048], [2.268, 9.375, 5.913], [1.14, 2.333, 10.029], [5.518, 10.246, 5.504], [4.325, 5.067, 23.79], [2.906, 8.584, 19.968], [6.809, 10.316, 22.023], [8.284, 3.316, 23.41], [9.513, 6.879, 19.576], [5.46, 8.53, 20.215], [0.465, 1.509, 16.532], [1.559, 3.313, 22.024], [4.327, 8.565, 23.787], [6.806, 3.317, 22.027], [9.532, 3.325, 21.822], [4.327, 1.566, 23.787], [4.265, 9.0, 15.276], [5.694, 5.067, 22.317], [4.284, 10.318, 21.83], [5.346, 1.604, 20.062], [7.653, 2.953, 18.852], [1.559, 6.813, 22.026], [1.885, 1.561, 23.837], [9.579, 1.568, 23.776], [8.232, 8.419, 20.097], [0.446, 5.064, 22.309], [3.326, 7.542, 17.773], [7.139, 8.567, 23.838], [1.884, 5.061, 23.839], [10.35, 1.564, 20.025], [1.512, 8.772, 16.242], [5.275, 10.177, 18.255], [1.23, 1.584, 18.334], [0.449, 8.562, 22.307], [4.281, 6.818, 21.832], [5.375, 5.007, 20.186], [8.22, 5.288, 19.644], [2.646, 0.733, 15.05], [6.375, 1.48, 18.001], [2.953, 5.186, 19.455], [6.795, 8.678, 18.642], [0.449, 1.562, 22.306], [7.14, 1.565, 23.837], [0.07, 3.484, 18.201], [10.391, 10.113, 18.073], [9.355, 10.144, 19.784], [3.95, 3.27, 19.672], [1.885, 8.564, 23.838], [1.901, 5.364, 16.208], [6.808, 6.816, 22.028], [1.562, 10.314, 22.021], [1.464, 4.941, 18.097], [2.753, 1.66, 20.025], [6.458, 8.533, 16.546], [9.578, 5.068, 23.783], [9.346, 3.524, 19.747], [9.579, 8.565, 23.778], [8.285, 6.814, 23.411], [4.279, 3.322, 21.832], [9.532, 6.817, 21.822], [7.137, 5.066, 23.84], [3.03, 3.312, 23.416], [8.286, 10.315, 23.408], [5.696, 1.566, 22.316], [9.535, 10.317, 21.822], [3.032, 10.312, 23.413], [0.269, 8.574, 20.121], [6.625, 4.812, 18.492], [2.519, 10.487, 18.204], [4.14, 6.899, 19.684], [3.031, 6.812, 23.416], [5.697, 8.567, 22.315], [3.935, 10.42, 19.74], [5.694, 6.792, 18.309], [0.203, 5.125, 20.162], [1.574, 8.69, 18.358], [2.605, 3.096, 17.901], [6.254, 5.303, 15.088], [4.758, 7.699, 16.548], [9.464, 1.064, 14.415], [5.362, 1.395, 16.196], [8.383, 7.543, 15.876], [7.153, 4.915, 16.597], [2.57, 9.51, 14.796], [0.111, 8.489, 12.154], [5.442, 3.858, 14.45], [3.711, 2.809, 15.576], [7.296, 6.772, 14.576], [8.415, 7.413, 17.828], [6.292, 10.459, 14.784], [5.217, 3.335, 18.058], [2.002, 7.674, 14.092], [9.951, 6.761, 15.375], [0.588, 6.83, 18.161], [9.515, 0.469, 16.157], [7.911, 1.127, 16.624], [8.803, 9.271, 15.546], [7.646, 0.079, 18.942], [1.23, 6.988, 15.504]]}, "structure_after_r2SCAN": {"cell_angstrom": [10.5, 10.5, 29.0], "elements": "O Si O O Si Si O O O O O Si O Si O Si O O Si O O O O Si Si O Si O Si O Si O O O Si Si O O Si O O O Si O Si O Si Si Si O O O Si Si O O O Si O O O O O O O Si O O O O O O O O O Hf Hf O O O O O O O O Hf O O O O O O O Hf O O O O O O Hf Hf O O O O Hf O Hf Hf O O O Hf Hf O O O O Hf O O O Hf O Hf O O O Hf Hf Hf O Hf O Hf O Hf Hf Hf Hf O O Hf O Ti Ti O O Ti O Ti O O Pm O O Pm O O O O Ti O O O Ti", "tags": "10000011001001100010110110111100101010111001000100110000111000100000101021221112222212211222121221111221111112211112122111212222222222111122111111111111111111111111111", "positions_angstrom": [[8.584, 9.259, 9.545], [5.124, 1.172, 6.182], [5.323, 3.706, 8.52], [8.865, 1.651, 5.884], [7.66, 2.62, 6.403], [10.136, 1.412, 6.854], [7.98, 1.668, 12.446], [3.755, 0.336, 10.464], [8.237, 4.099, 6.151], [4.528, 6.225, 8.526], [8.124, 7.69, 11.492], [8.641, 9.618, 8.011], [7.549, 8.554, 5.16], [3.535, 0.848, 12.007], [3.016, 2.391, 11.838], [0.167, 6.698, 8.546], [8.772, 8.165, 7.309], [3.753, 8.69, 8.986], [2.864, 9.996, 9.392], [9.89, 0.076, 7.733], [9.664, 4.032, 10.294], [4.743, 0.718, 13.01], [0.75, 8.021, 7.749], [9.708, 7.312, 11.512], [0.9, 9.902, 11.716], [2.434, 0.303, 8.045], [7.391, 8.738, 10.506], [4.14, 6.889, 15.708], [2.236, 3.342, 10.784], [3.222, 4.143, 9.797], [5.025, 7.752, 8.57], [9.002, 6.321, 5.341], [6.319, 1.918, 10.257], [10.246, 2.674, 7.883], [9.551, 1.684, 12.95], [6.013, 2.256, 8.716], [10.41, 0.65, 12.014], [3.163, 4.462, 7.122], [10.07, 2.633, 9.531], [1.429, 4.488, 11.604], [7.044, 10.16, 11.191], [3.552, 1.296, 5.801], [1.809, 5.321, 6.82], [2.254, 10.36, 12.608], [9.44, 5.14, 6.369], [1.423, 5.681, 8.373], [2.34, 0.419, 6.435], [10.317, 4.435, 11.758], [8.935, 7.883, 5.701], [7.305, 10.165, 7.287], [1.475, 9.691, 10.211], [10.005, 3.235, 12.8], [4.047, 4.688, 8.514], [1.264, 8.144, 6.2], [5.156, 1.198, 7.819], [0.493, 4.634, 6.1], [6.183, 8.026, 9.697], [7.597, 1.185, 10.948], [8.933, 1.537, 10.024], [9.471, 5.82, 7.847], [0.996, 1.225, 6.03], [10.416, 8.448, 5.296], [9.824, 5.885, 12.285], [2.024, 6.709, 5.954], [6.22, 2.295, 5.691], [6.49, 9.203, 6.239], [7.465, 2.416, 8.007], [5.609, 8.139, 7.094], [10.287, 7.038, 10.034], [2.268, 9.375, 5.913], [1.118, 2.394, 10.033], [5.518, 10.246, 5.504], [3.82, 5.908, 23.782], [2.413, 9.421, 19.965], [6.304, 11.157, 22.014], [7.779, 4.157, 23.401], [8.982, 7.707, 19.568], [4.956, 9.354, 20.213], [-0.061, 2.278, 16.603], [1.054, 4.154, 22.015], [3.822, 9.406, 23.778], [6.301, 4.158, 22.018], [9.026, 4.166, 21.814], [3.822, 2.407, 23.779], [3.72, 9.756, 15.393], [5.189, 5.908, 22.308], [3.779, 11.159, 21.821], [4.884, 2.45, 20.044], [7.22, 3.798, 18.727], [1.054, 7.654, 22.017], [1.38, 2.402, 23.829], [9.074, 2.409, 23.767], [7.723, 9.267, 20.106], [-0.059, 5.904, 22.3], [2.724, 8.272, 17.798], [6.634, 9.408, 23.83], [1.379, 5.902, 23.83], [9.861, 2.381, 20.0], [0.951, 9.629, 16.268], [4.787, 11.008, 18.257], [0.776, 2.471, 18.341], [-0.056, 9.403, 22.298], [3.776, 7.659, 21.823], [4.91, 5.806, 20.171], [7.718, 6.088, 19.663], [2.273, 1.516, 14.896], [5.958, 2.294, 17.918], [2.47, 5.988, 19.494], [6.279, 9.486, 18.652], [-0.056, 2.403, 22.297], [6.635, 2.406, 23.828], [-0.383, 4.328, 18.214], [9.806, 10.793, 18.024], [8.849, 10.967, 19.772], [3.518, 4.099, 19.651], [1.38, 9.405, 23.829], [1.336, 6.175, 16.24], [6.303, 7.657, 22.019], [1.057, 11.154, 22.012], [0.986, 5.79, 18.129], [2.289, 2.518, 20.017], [5.879, 9.235, 16.59], [9.072, 5.909, 23.774], [8.862, 4.354, 19.732], [9.074, 9.405, 23.77], [7.78, 7.655, 23.402], [3.774, 4.162, 21.824], [9.027, 7.658, 21.813], [6.632, 5.907, 23.832], [2.525, 4.153, 23.408], [7.78, 11.155, 23.399], [5.191, 2.406, 22.307], [9.03, 11.158, 21.813], [2.526, 11.153, 23.405], [-0.235, 9.414, 20.124], [6.148, 5.651, 18.462], [1.985, 11.314, 18.23], [3.605, 7.721, 19.708], [2.526, 7.653, 23.408], [5.192, 9.407, 22.307], [3.448, 11.258, 19.729], [5.117, 7.592, 18.326], [-0.298, 5.964, 20.154], [1.054, 9.512, 18.371], [2.159, 3.926, 17.85], [5.671, 6.094, 15.053], [4.176, 8.399, 16.6], [9.647, 1.163, 14.433], [4.94, 2.129, 16.177], [7.757, 8.192, 15.879], [6.671, 5.917, 16.562], [2.074, 10.269, 14.816], [0.069, 8.558, 12.083], [4.901, 4.599, 14.489], [3.297, 3.472, 15.632], [6.659, 7.576, 14.488], [7.843, 8.158, 17.88], [5.873, 10.961, 14.954], [4.772, 4.159, 17.999], [1.504, 8.399, 14.236], [9.365, 7.51, 15.39], [0.05, 7.655, 18.144], [9.118, 1.074, 16.205], [7.507, 1.852, 16.465], [8.099, 9.935, 15.574], [7.171, 0.891, 18.868], [0.641, 7.791, 15.621]]}, "notes_on_the_results": {"known_limit": "Where our DFT code holds a lanthanide's 4f shell in the core, it uses pslibrary's PAW files with an added f projector. That projector was set by agreement with VASP, so a repeat in VASP isn't wholly independent. "}, "run_times": ["melt and quench of 2 cells with the learned potential PET-MAD, 64 runs (167 atoms): 2,032 to 8,424 s each on 4 vCPUs (AMD EPYC, Intel Xeon).", "r²SCAN relaxation in our DFT code, 128 runs (167 atoms): 123 to 1,285 s each on 16 vCPUs (AMD EPYC, Intel Xeon).", "HSE06 single point in our DFT code, 4 runs (167 atoms): 502 to 1,219 s each on 16 vCPUs (AMD EPYC, Intel Xeon)."]}